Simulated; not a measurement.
{"formula": "SrPt2Zn3", "space_group": "P6/mmm", "property": "relaxed structure and formation energy", "method": {"name": "r²SCAN", "program": "our DFT code", "known_error": "On alloys and other crystals with few anions or none in our tests, it missed measured formation enthalpies by 0.05 eV per atom and volumes by 1.5% on average. Its competing phases and elements may have used any of our builds. Put on one zero, their energies agreed within 0.13 meV per atom in nine of ten, but about one magnetic run in fifty ended in another state."}, "notes": ["A learned potential took the relaxation's first steps, and DFT finished it. No distortion of lower symmetry was looked for, except any that an order of spins or orbitals brings, so the crystal may be unstable against one.", "The values with spin–orbit coupling rest on a further run, with no atom moved. All the others leave it out. In our tests on six compounds, our DFT code and VASP differed by 0.01 eV per atom on average in the coupling's effect on the formation energy.", "The hull is built from a list of measured and predicted phases of these elements, in the same method. Most of those were relaxed by a learned potential and then loosely by DFT, which in a few left the potential's cell as it was.", "In our tests the cohesive energies of 22 transition metals missed by 0.4 eV per atom on average, and a compound carries its elements' errors in proportion.", "The states at the Fermi level are averaged over about 0.1 eV.", "A label such as Sr1 counts that element's sites, in the structure's order.", "The formation energy is relative to fcc Sr (ferromagnetic in r²SCAN, unlike the real metal; the moments lower that metal by about 8 meV per Sr atom), fcc Pt and hcp Zn."], "caution": "Some of these results are doubtful; see the notes after them.", "values": {"formation_energy_eV_per_atom": -0.689, "energy_above_hull_meV_per_atom": 0, "cohesive_energy_eV_per_atom": 3.62, "band_gap_eV": 0.0, "states_at_fermi_level_per_eV_per_atom": 0.33, "unenhanced_sommerfeld_coefficient_mJ_per_K2_per_mol_of_atoms": 0.78, "density_g_per_cm3": 10.14, "volume_Å3_per_atom": 18.4, "magnetic_order": "none", "formation_energy_with_spin_orbit_eV_per_atom": -0.666, "band_gap_with_spin_orbit_eV": 0.0, "states_at_fermi_level_with_spin_orbit_per_eV_per_atom": 0.33, "dimensions_of_bonding": 3, "is_polar": false, "nearest_neighbours_Å": {"Pt–Zn": 2.6, "Sr–Pt": 3.06}, "neighbours": {"Sr1": "6 Pt at 3.06 Å and 12 Zn at 3.46 Å", "Sr2": "6 Pt at 3.22 Å and 12 Zn (6 at 3.40 and 6 at 3.47 Å)", "Pt": "6 Zn (2 at 2.60 and 4 at 2.62 Å), 2 Pt at 3.06 Å and 3 Sr (1 at 3.06 and 2 at 3.22 Å)", "Zn1": "4 Pt at 2.60 Å, 4 Zn at 2.93 Å and 4 Sr at 3.47 Å", "Zn2": "4 Pt at 2.62 Å, 4 Zn (2 at 2.73 and 2 at 2.93 Å) and 4 Sr (2 at 3.40 and 2 at 3.46 Å)"}, "lowest_mixture_of_other_formulas": [{"formula": "SrPt2Zn4", "space_group": "P4_2/mnm", "share_of_atoms": 0.7, "formation_energy_eV_per_atom": -0.633, "structure_is_by_analogy": true}, {"formula": "SrPt3Zn2", "space_group": "P6/mmm", "share_of_atoms": 0.2, "formation_energy_eV_per_atom": -0.828, "structure_is_from": "Alexandria"}, {"formula": "SrPtZn", "space_group": "P6_3/mmc", "share_of_atoms": 0.1, "formation_energy_eV_per_atom": -0.778, "structure_is_from": "Alexandria"}], "energy_above_that_mixture_meV_per_atom": -2}, "structure": {"cell": {"a": 9.489, "c": 4.247}, "sites": [["Sr", "1a", 0, 0, 0], ["Sr", "2d", "1/3", "2/3", 0.5], ["Pt", "6l", 0.1859, 0.3718, 0], ["Zn", "3f", 0.5, 0, 0], ["Zn", "6k", 0.2878, 0, 0.5]], "relaxed_in": "r²SCAN", "before_relaxation": {"source": "a guess, made by putting other elements into another crystal's structure, and relaxing or resizing it with learned potentials", "space_group": "P6/mmm", "cell": {"a": 9.57, "c": 4.186}, "sites": [["Sr", "1a", 0, 0, 0], ["Sr", "2d", "1/3", "2/3", 0.5], ["Pt", "6l", 0.1855, 0.371, 0], ["Zn", "3f", 0.5, 0, 0], ["Zn", "6k", 0.2952, 0, 0.5]]}}, "notes_on_the_results": {"notes": ["Learned potentials relaxed some other structures of this formula and put them higher, and DFT didn't calculate them, so one may still be lower.", "The relaxed crystal is itself among the listed phases, one built by analogy with a form of CaNi₂Zn₃.", "No lower state came from starting with parallel spins."]}, "run_times": {"relaxation_and_ground_state": ["The learned potential PET-MAD, first guess at the structure, which DFT may not use (18 atoms): 13 s on 4 vCPUs (AMD EPYC).", "Our DFT code, r²SCAN single point, 5 runs (18 atoms): from 20 s (144 k-points, light settings) to 43 s (324 k-points) on 4 vCPUs (AMD EPYC), summing to 2.8 min.", "Our DFT code, r²SCAN relaxation (18 atoms, 144 k-points, 6 steps): 13 s on 16 vCPUs (AMD EPYC).", "Our DFT code, r²SCAN single point with band energies (18 atoms, 225 k-points, bands at 92 k-points): 20 s on 16 vCPUs (AMD EPYC).", "Our DFT code, r²SCAN single point with density of states (18 atoms, 63 k-points, 504-point k-mesh for the density of states): 11 s on 16 vCPUs (AMD EPYC).", "Our DFT code, r²SCAN+SOC single point with density of states (18 atoms, 63 k-points, 504-point k-mesh for the density of states): 43 s on 16 vCPUs (AMD EPYC).", "Together these used 35 vCPU-minutes."]}}